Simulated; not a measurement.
{"formula": "Na2Mg(SeO4)2·2H2O", "space_group": "P-1", "property": "lattice thermal conductivity", "of": {"temperature_K": 300}, "method": {"name": "the phonons' Boltzmann equation with three-phonon, four-phonon and isotope scattering, and wave-like tunnelling between branches, on forces from r²SCAN", "program": "The DFT code, and phono3py 4.13, with our own scripts for the force constants, the four-phonon rates and the isotopes' scattering", "known_error": "In our test of r²SCAN near 300 K on 7 crystals with such strongly damped phonons, it was typically a factor of 1.4 from the measured value, and mostly too low. None of those was a metal or a magnet, or held hydrogen. Our first tests had four-phonon rates from the quartic constants alone. With this record's method, on r²SCAN's or r²SCAN+rVV10's forces from the DFT code, 68 crystals' conductivities near 300 K lay a median of 12% above their measured values, and missed them by a factor of 1.3 on average. Most of those have no molecular ion."}, "notes": ["The crystal is taken as perfectly ordered, and any mixing of its elements on one kind of site, as in a solid solution, would usually lower the conductivity, and greatly if their masses differ widely.", "The conductivity is a mean over directions, for the perfect lattice as it is at 0 K, whether or not that survives to this temperature.", "The force constants were fitted to the forces in 142 randomly displaced supercells, with Born charges found by perturbation theory with r²SCAN.", "The strongest bonds set the cubic forces' share, which says little of a loosely held atom.", "The carriers' medians are weighted by the heat that each mode carries, and that of the free path needn't be the product of the other two. These medians follow whichever modes still carry the heat, so more scattering can raise them.", "Branches are counted from the lowest at each wavevector.", "The phonons' mesh has 343 wavevectors, and a listed mode's share of the heat is that of all its equivalent wavevectors together. The modes nearest Γ also stand for the longer waves that the mesh misses, so their shares, and those of the lowest frequencies, depend on the mesh. The four-phonon rates are sampled at random, so the lifetime and share of a mode that is scattered mostly that way can be far off.", "Tunnelling between branches is in the conductivity, and is left out of the shares of the heat and of the medians.", "Hydrogen's zero-point motion is large, and its effect on the force constants is left out. In our test, r²SCAN gave LiH 1.5 times its measured conductivity, and NaH 3 times a pressed pellet's.", "An element's sites are numbered in the order in which the structure lists them.", "Wavevectors q are in the reciprocal axes of the conventional cell.", "The remaining notes are on the crystal's structure and ground state.", "The gap in r²SCAN is typically 20 to 30% too narrow, by our tests."], "caution": "Some of these results are doubtful; see the notes after them.", "values": {"conductivity_W_per_m_K": 1.8, "conductivity_by_axis_W_per_m_K": {"a": 2.2, "b": 1.8, "c": 1.3}, "principal_conductivities_W_per_m_K": [1.2, 1.8, 2.2], "isotopically_pure_conductivity_W_per_m_K": 1.8, "conductivity_in_100_nm_grains_W_per_m_K": 1.6, "conductivity_by_axis_within_one_100_nm_grain_W_per_m_K": {"a": 2.0, "b": 1.6, "c": 1.2}, "frequency_below_which_heat_is_carried_in_100_nm_grains_cm-1": {"50%": 64, "90%": 222}, "percent_of_heat_by_the_lowest_three_branches_in_100_nm_grains": 71, "lattice_thermal_diffusivity_mm2_per_s": 0.72, "isochoric_heat_capacity_MJ_per_m3_K": 2.47, "heat_carriers": {"median_free_path_nm": 8.8, "median_speed_km_per_s": 2.6, "median_lifetime_ps": 3.2, "percent_of_heat_capacity_that_carries_half_the_heat": 1.2}, "frequency_below_which_heat_is_carried_cm-1": {"50%": 61, "90%": 199}, "percent_of_heat_by_frequency_cm-1": {"0 to 50": 36, "50 to 100": 42, "100 to 150": 9, "150 to 200": 3, "200 to 250": 2, "250 to 300": 2, "300 to 350": 1, "350 to 400": 1, "over 400": 4}, "percent_of_heat_by_branch": {"1": 26, "2": 27, "3": 21, "4": 3, "5": 2, "6": 2, "7 to 57": 19}, "modes_that_carry_the_most_heat": [{"branch": 2, "at": "q = (1/7, −1/7, 0)", "equivalent_wavevectors": 2, "frequency_cm-1": 31, "speed_km_per_s": 2.9, "lifetime_ps": 18, "percent_of_heat": 2.6}, {"branch": 3, "at": "q = (1/7, 0, −1/7)", "equivalent_wavevectors": 2, "frequency_cm-1": 51, "speed_km_per_s": 5.2, "lifetime_ps": 5.6, "percent_of_heat": 2.3}, {"branch": 1, "at": "q = (1/7, −1/7, 0)", "equivalent_wavevectors": 2, "frequency_cm-1": 25, "speed_km_per_s": 2.9, "lifetime_ps": 17, "percent_of_heat": 2.3}, {"branch": 3, "at": "q = (1/7, −1/7, 0)", "equivalent_wavevectors": 2, "frequency_cm-1": 58, "speed_km_per_s": 5.3, "lifetime_ps": 4.6, "percent_of_heat": 2.1}, {"branch": 3, "at": "q = (0, 0, 1/7)", "equivalent_wavevectors": 2, "frequency_cm-1": 36, "speed_km_per_s": 4.9, "lifetime_ps": 6.0, "percent_of_heat": 1.8}, {"branch": 1, "at": "q = (0, 0, 1/7)", "equivalent_wavevectors": 2, "frequency_cm-1": 20, "speed_km_per_s": 2.7, "lifetime_ps": 19, "percent_of_heat": 1.8}, {"branch": 3, "at": "q = (1/7, −1/7, 1/7)", "equivalent_wavevectors": 2, "frequency_cm-1": 61, "speed_km_per_s": 4.9, "lifetime_ps": 5.0, "percent_of_heat": 1.7}, {"branch": 3, "at": "q = (0, 1/7, −1/7)", "equivalent_wavevectors": 2, "frequency_cm-1": 44, "speed_km_per_s": 4.6, "lifetime_ps": 5.2, "percent_of_heat": 1.6}], "heat_capacity_weighted_anharmonic_linewidth_percent_of_frequency": 4.0, "that_linewidth_without_four_phonon_scattering_percent": 2.6, "cubic_forces_at_classical_thermal_displacements_percent_of_harmonic": 19, "four_phonon_percent_of_heat_carrying_phonons_scattering": 23, "tunnelling_percent_of_conductivity": 22}, "structure": {"cell": {"a": 5.533, "b": 5.918, "c": 7.191, "alpha": 108.45, "beta": 98.67, "gamma": 107.39}, "sites": [["Na", "2i", 0.3405, 0.7171, 0.2521], ["Mg", "1a", 0, 0, 0], ["H", "2i", 0.079, 0.1545, 0.7002], ["H", "2i", 0.1419, 0.1202, 0.3901], ["Se", "2i", 0.3331, 0.6662, 0.7594], ["O", "2i", 0.068, 0.9588, 0.2703], ["O", "2i", 0.0912, 0.6678, 0.8705], ["O", "2i", 0.2846, 0.3643, 0.6274], ["O", "2i", 0.3501, 0.8319, 0.6163], ["O", "2i", 0.3919, 0.2301, 0.058]], "relaxed_in": "r²SCAN", "starting_structure": "a calculated one from the Open Quantum Materials Database"}, "ground_state": {"method": "r²SCAN", "program": "dft", "energy_above_hull_meV_per_atom": 0, "magnetic_order": "none"}, "notes_on_the_results": {"notes": ["The isotopes' scattering is by Tamura's formula, with each atom's density of modes from our own sum over 17,543 wavevectors, in place of phono3py's widths.", "The four-phonon rates are our own sum of the golden rule. Beside the quartic constants, their amplitude has the cubic ones in second order, which cancel much of the quartic term where stiff bonds swing. Here four-phonon scattering still gives much of the mean linewidth. Small errors in the fitted constants can spoil that cancellation, so the linewidth may be too high, and the conductivity too low.", "Resonances, which the three-phonon rates already count, are subtracted from the four-phonon ones, and a rate that then falls below zero is set to zero.", "The direction of the lowest principal value lies 13° from c.", "The conductivity would be 29% higher without four-phonon scattering, and unchanged in the relaxation-time approximation.", "Our own correction for the longest sound waves, which phono3py's mesh samples poorly, gives 12% of the conductivity.", "The grains' walls are taken to scatter every phonon. The conductivity in grains includes 0.40 W/(m K) of tunnelling, which was calculated again with the walls' scattering added to the modes' widths. The values by axis within one grain include tunnelling.", "Tunnelling isn't calculated again for the mean values without four-phonon scattering and with one isotope of each element, but is held at 0.40 W/(m K).", "By the fitted force constants, the lowest optical mode at Γ is 77 cm⁻¹, with 48% of its kinetic energy on O (19% on O3 and 11% on O4), 40% on Se and 11% on Na; and the lowest mode of the waves that double the cell, at q = (0, 1/2, 1/2), is 48 cm⁻¹, with 44% of its kinetic energy on O (23% on O5 and 11% on O2) and 42% on Se. A mode can be low because its atoms are heavy, so these shares needn't show which atom is held most loosely.", "At 300 K its phonons are strongly damped. Heat then also shifts their frequencies, which is left out, and can change the value by a third or more.", "A separate calculation of its harmonic spectrum, by frozen waves, found no imaginary mode at its own wavevectors."]}, "run_times": {"this_property": ["Drawing of randomly displaced supercells: 2 s on 4 vCPUs (AMD EPYC).", "r²SCAN single point, 116 runs: from 6 s (95 atoms, 4 k-points) to 15 s (95 atoms, 6 k-points) on 16 vCPUs (AMD EPYC), summing to 19 min.", "r²SCAN single point, 30 runs: from 8 s to 19 s (both of those: 76 atoms, 4 k-points) on 4 vCPUs (AMD EPYC), summing to 6.7 min.", "r²SCAN DFPT permittivity and Born charges with their ground state (19 atoms, 48 k-points, further k-points of its own for the field's response): 14 s on 16 vCPUs (AMD EPYC).", "phono3py and our own script, phonon Boltzmann transport with three-phonon scattering and randomly sampled four-phonon processes, after a fit of force constants to given forces (19 atoms, 343 three-phonon q-points): 28 min on 16 vCPUs (AMD EPYC).", "Together these used 13 vCPU-hours."]}}